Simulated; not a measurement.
{"formula": "CdNiIO6", "space_group": "P-31c", "property": "electric field gradients and quadrupole couplings", "method": {"name": "r²SCAN", "program": "our DFT code", "known_error": "In our tests on 74 crystals, none a known magnet or with a U, 83 quadrupole couplings lay typically 10% from the measured ones, but small ones can be far off, and in four salts with nearly degenerate d orbitals Fe's Mössbauer splittings were mostly 1.6 to 3 times too large."}, "notes": ["The gradients are for atoms at rest. Vzz is the tensor's principal value of largest size. A coupling is the size of eQVzz/h, for the isotope's tabulated quadrupole moment Q (Stone, IAEA, INDC(NDS)-0833, 2021).", "Spin–orbit coupling is left out, which can move the gradients at and beside I. In our tests it moved some heavy elements' by next to nothing, and Bi's in Bi₂Se₃ by over half.", "The gradient at Ni is less sure than the known error says. In our repeats of gradients over 0.3 × 10²¹ V/m² that passed our other checks, our DFT code's and VASP's sizes differed by over a quarter at 17 of 48 sites of Ni and 12 of 44 of Ir, against 4% of all others.", "The remaining notes are on the crystal's structure and ground state.", "r²SCAN can choose the wrong magnetic order, or give one to a crystal that really has none."], "caution": "Some of these results are doubtful; see the notes after them.", "values": {"sites": {"Cd": {"Vzz_1e21_V_per_m2": -5.13, "asymmetry": 0.45}, "Ni": {"Vzz_1e21_V_per_m2": -9.35, "asymmetry": 0.05, "isotope": "61Ni", "quadrupole_coupling_size_MHz": 36.6, "highest_NQR_line_MHz": 18.3}, "I": {"Vzz_1e21_V_per_m2": 3.86, "asymmetry": 0.47, "Vzz_axis": "at 76° to its shortest bond (to O)", "isotope": "127I", "quadrupole_coupling_size_MHz": 64.3, "highest_NQR_line_MHz": 18.5}, "O": {"Vzz_1e21_V_per_m2": -13.9, "asymmetry": 0.8, "isotope": "17O", "quadrupole_coupling_size_MHz": 8.59, "highest_NQR_line_MHz": 2.35}}}, "structure": {"cell": {"a": 5.04, "c": 9.725}, "sites": [["Cd", "2b", 0, 0, 0], ["Ni", "2c", "1/3", "2/3", 0.25], ["I", "2d", "2/3", "1/3", 0.25], ["O", "12i", 0.008, 0.3725, 0.6415]], "relaxed_in": "r²SCAN", "starting_structure": "a calculated one from the Alexandria database"}, "ground_state": {"method": "r²SCAN", "program": "our DFT code", "energy_above_hull_meV_per_atom": 0, "magnetic_order": "antiferromagnetic", "kind_of_order_is_decided_in_this_method": false}, "notes_on_the_results": {"notes": ["By Löwdin's projections, I's p orbital along the axis of Vzz holds 0.83 electrons, and the two across it 0.83 each on average. These counts move charge from anions to cations, so they compare only between sites with like neighbours, and to about 0.03 electron. In our tests an imbalance of under 0.2 electron followed the gradient poorly.", "The gradients are those of the magnetic state, whose order, uneven filling of the orbitals or slight distortion can give a site a gradient or an asymmetry that the structure's symmetry forbids. Where it makes a site's atoms differ, the largest is given. Vzz runs from −13.9 to +13.8 at O. An NQR line leaves out the hyperfine field of that order, which would split it.", "Where the asymmetry is near 1, Vzz's sign and axis say little.", "The remaining notes are on the crystal's structure and ground state.", "In its magnetic order, a distortion strains the crystal by up to 2.0% and shifts atoms by up to 0.08 Å, which is averaged out in the structure that is given.", "Without a U, the gap in r²SCAN of a compound with moments on an open d shell can be several times too narrow."]}, "run_times": {"this_property": ["Our DFT code, r²SCAN single point with electric field gradients (36 atoms, 300 k-points, spin-polarised): 8.3 min on 16 vCPUs (Intel Xeon).", "Our DFT code, r²SCAN single point (36 atoms, 300 k-points, spin-polarised): 11 min on 16 vCPUs (Intel Xeon).", "Together these used 5.3 vCPU-hours."]}}